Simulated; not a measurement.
{"formula": "KH2PO4", "space_group": "P2/c", "property": "Bader charges", "method": {"name": "r²SCAN, with Bader's analysis of the density", "program": "our DFT code", "known_error": "In our tests on over 100 crystals, our DFT code's and VASP's mean charges of an element differed by 0.01 e in the median, and by about 0.3 e at most, in perchlorates, where our DFT code's match a calculation with all the electrons."}, "notes": ["Sites are numbered by element in the order of the structure's list, and are given only where an element's atoms differ by 0.05 e or more.", "A Bader charge is not an oxidation state: in a salt it's usually smaller, and in an alloy it also counts how the atoms share the space.", "Our own script averages the atoms' charges, and gives any maximum of the density on a bond between two like atoms of a non-metal or metalloid to those atoms.", "The remaining notes are on the crystal's structure and ground state.", "The gap in r²SCAN is typically 20 to 30% too narrow, by our tests."], "values": {"mean_charges_e": {"K": 0.9, "H": 0.66, "P": 3.85, "O": -1.51}, "charges_of_unlike_sites_e": {"O1": -1.56, "O2": -1.45, "O3": -1.48, "O4": -1.57}, "mean_basin_volumes_Å3": {"K": 20.5, "H": 1.6, "P": 3.0, "O": 18.4}}, "structure": {"cell": {"a": 7.454, "b": 7.281, "c": 10.702, "beta": 135.76}, "sites": [["K", "2e", 0, 0.0143, 0.25], ["K", "2f", 0.5, 0.3282, 0.25], ["H", "4g", 0.1564, 0.295, 0.6011], ["H", "4g", 0.2874, 0.3571, 0.4474], ["P", "2e", 0, 0.5516, 0.25], ["P", "2f", 0.5, 0.8811, 0.25], ["O", "4g", 0.0419, 0.3425, 0.8895], ["O", "4g", 0.2375, 0.4171, 0.3436], ["O", "4g", 0.2768, 0.2577, 0.5918], ["O", "4g", 0.4099, 0.015, 0.8164]], "relaxed_in": "r²SCAN", "starting_structure": "a calculated one from the Materials Project"}, "ground_state": {"method": "r²SCAN", "program": "our DFT code", "energy_above_hull_meV_per_atom": 34, "magnetic_order": "none"}, "notes_on_the_results": {"notes": ["The remaining notes are on the crystal's structure and ground state.", "The crystal lies 34 meV per atom above another structure of this formula, a measured one (COD 1008175) in space group Fdd2."]}, "run_times": {"this_property": ["Our DFT code, r²SCAN single point with Bader charges (32 atoms, 96 k-points): 19 s on 16 vCPUs (Intel Xeon)."]}}